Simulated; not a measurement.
{"material": "amorphous Al₀.₈Sn₀.₂O₁.₆ on 4H-SiC", "family": "amorphous insulators on GaN and silicon carbide", "design": {"channel": "4H-SiC", "host": "Al", "guest": "Sn", "share": 0.2, "nitrogen": 0}, "what": "one periodic stack of amorphous Al₀.₈Sn₀.₂O₁.₆ and 4H-SiC(0001), with two interfaces", "formula": "Al36Sn9C120H24O84Si120", "method": "Quenched from the melt with the learned potential PET-MAD, and partly relaxed in r²SCAN with the channel's inner planes held. The barriers use this stack's line-up, HSE06 edges for the channel, and dielectric-dependent PBE0 edges for the vibrating glass. The channel is two mirrored halves, whose backs are capped with hydrogen and face each other across a gap.", "check_against_measurements": {"summary": "Barriers for holes were compared with 18 photoemission values from three groups, mostly of simple oxides on GaN. A change of insulator within one group's values was 0.63 eV off, against 1.03 eV for predicting no change, but among the metal oxides alone it was hardly better than predicting no change. Barriers for electrons failed the same check (1.6 eV off, no better than no change), and oxynitrides, the interface's own dipole and the other properties are unchecked.", "properties": {"barrier for holes": {"bar": "missed, with an error in a change of 0.63 eV, where 0.5 was allowed and predicting no change gives 1.03", "least_change_taken_as_resolved": "0.65 eV"}}, "failed": {"barrier for electrons": "an error in a change of 1.63 eV, against a bar of 0.50 and 1.60 for predicting no change"}}, "known_limit": "Against 12 measured cases on GaN and SiC, ten of this method's conduction edges were within about 0.8 eV, as often high as low. MgO's was about 3 eV too low, and that of an oxide of Al and Ti 1.5 eV too high. So a change in the barrier for electrons between insulators was no better than predicting none.", "caveats": ["By our own rule, a cell is partly crystallised if its cations' strongest Bragg peak is over half a perfect crystal's. Glassy ones have 0.15 to 0.4 of it, and some lie between.", "The hybrid's gaps of these glasses can miss those of real films by about 2 eV either way. Silica's is 9.9 eV against a measured 8.9 (Afanas'ev and Stesmans, 2000), and MgO's barriers on GaN are 2.3 eV for holes and 0.1 for electrons, against a measured 1.2 and 2.8 (Supardan and colleagues, 2019)."], "against_photoemission": "This very pair wasn't compared. In the check's Al₂O₃ on 4H-SiC, the insulator's conduction edge over the channel's valence edge is 0.82 eV below one group's measured value, and the barrier for holes is 0.71 eV above one group's measured value. This design may miss by another amount.", "quench_ps": 13.8, "partly_crystallised": false, "strongest_bragg_peak_of_the_cations": 0.225, "barriers_ev": {"electrons": -0.65, "holes": 2.999}, "r2scan_gap_at_one_k_point_ev": 0.978, "largest_force_left_ev_angstrom": 0.05, "structure_from_learned_potential": {"lattice_angstrom": [[9.228, 5.328, 0.0], [-9.228, 5.328, 0.0], [0.0, 0.0, 44.656]], "sites_fractional": [["Si", 0.9973, 0.5002, 0.6134], ["Si", 0.1593, 0.8339, 0.6156], ["Si", 0.9993, 0.0006, 0.6142], ["Si", 0.1632, 0.3327, 0.6144], ["Si", 0.329, 0.6654, 0.6142], ["Si", 0.3341, 0.1687, 0.6156], ["Si", 0.4974, 0.4964, 0.6137], ["Si", 0.6606, 0.8298, 0.6151], ["Si", 0.5004, 0.9953, 0.6155], ["Si", 0.6646, 0.3303, 0.6142], ["Si", 0.832, 0.6666, 0.613], ["Si", 0.8356, 0.1713, 0.6138], ["C", 0.1638, 0.6682, 0.6006], ["C", 0.3318, 0.9987, 0.6019], ["C", 0.1665, 0.1671, 0.6001], ["C", 0.3307, 0.4991, 0.6003], ["C", 0.4969, 0.8291, 0.5997], ["C", 0.4992, 0.3316, 0.5997], ["C", 0.6651, 0.667, 0.5998], ["C", 0.8297, 0.999, 0.6014], ["C", 0.6653, 0.164, 0.6], ["C", 0.831, 0.4994, 0.5994], ["C", 0.9968, 0.8336, 0.5991], ["C", 0.9999, 0.3359, 0.5988], ["Si", 0.1662, 0.6672, 0.5578], ["Si", 0.3329, 0.9997, 0.5586], ["Si", 0.167, 0.1668, 0.5579], ["Si", 0.3327, 0.4998, 0.5578], ["Si", 0.4996, 0.8325, 0.5575], ["Si", 0.4996, 0.3327, 0.5577], ["Si", 0.6664, 0.6671, 0.5575], ["Si", 0.8322, 0.9995, 0.5581], ["Si", 0.6661, 0.166, 0.5578], ["Si", 0.8328, 0.4997, 0.5573], ["Si", 0.9997, 0.8336, 0.5573], ["Si", 0.0, 0.3339, 0.5572], ["C", 0.1667, 0.5, 0.5433], ["C", 0.3333, 0.8333, 0.5433], ["C", 0.1667, 1.0, 0.5433], ["C", 0.3333, 0.3333, 0.5433], ["C", 0.5, 0.6667, 0.5433], ["C", 0.5, 0.1667, 0.5433], ["C", 0.6667, 0.5, 0.5433], ["C", 0.8333, 0.8333, 0.5433], ["C", 0.6667, 1.0, 0.5433], ["C", 0.8333, 0.3333, 0.5433], ["C", 0.0, 0.6667, 0.5433], ["C", 0.0, 0.1667, 0.5433], ["Si", 0.1667, 0.5, 0.5009], ["Si", 0.3333, 0.8333, 0.5009], ["Si", 0.1667, 1.0, 0.5009], ["Si", 0.3333, 0.3333, 0.5009], ["Si", 0.5, 0.6667, 0.5009], ["Si", 0.5, 0.1667, 0.5009], ["Si", 0.6667, 0.5, 0.5009], ["Si", 0.8333, 0.8333, 0.5009], ["Si", 0.6667, 1.0, 0.5009], ["Si", 0.8333, 0.3333, 0.5009], ["Si", 0.0, 0.6667, 0.5009], ["Si", 0.0, 0.1667, 0.5009], ["C", 0.1667, 0.6667, 0.4868], ["C", 0.3333, 0.0, 0.4868], ["C", 0.1667, 0.1667, 0.4868], ["C", 0.3333, 0.5, 0.4868], ["C", 0.5, 0.8333, 0.4868], ["C", 0.5, 0.3333, 0.4868], ["C", 0.6667, 0.6667, 0.4868], ["C", 0.8333, 0.0, 0.4868], ["C", 0.6667, 0.1667, 0.4868], ["C", 0.8333, 0.5, 0.4868], ["C", 0.0, 0.8333, 0.4868], ["C", 0.0, 0.3333, 0.4868], ["Si", 0.1667, 0.6667, 0.4445], ["Si", 0.3333, 0.0, 0.4445], ["Si", 0.1667, 0.1667, 0.4445], ["Si", 0.3333, 0.5, 0.4445], ["Si", 0.5, 0.8333, 0.4445], ["Si", 0.5, 0.3333, 0.4445], ["Si", 0.6667, 0.6667, 0.4445], ["Si", 0.8333, 0.0, 0.4445], ["Si", 0.6667, 0.1667, 0.4445], ["Si", 0.8333, 0.5, 0.4445], ["Si", 0.0, 0.8333, 0.4445], ["Si", 0.0, 0.3333, 0.4445], ["C", 1.0, 0.5, 0.4306], ["C", 0.1667, 0.8333, 0.4306], ["C", 0.0, 0.0, 0.4306], ["C", 0.1667, 0.3333, 0.4306], ["C", 0.3333, 0.6667, 0.4306], ["C", 0.3333, 0.1667, 0.4306], ["C", 0.5, 0.5, 0.4306], ["C", 0.6667, 0.8333, 0.4306], ["C", 0.5, 1.0, 0.4306], ["C", 0.6667, 0.3333, 0.4306], ["C", 0.8333, 0.6667, 0.4306], ["C", 0.8333, 0.1667, 0.4306], ["Si", 1.0, 0.5, 0.3881], ["Si", 0.1667, 0.8333, 0.3881], ["Si", 0.0, 0.0, 0.3881], ["Si", 0.1667, 0.3333, 0.3881], ["Si", 0.3333, 0.6667, 0.3881], ["Si", 0.3333, 0.1667, 0.3881], ["Si", 0.5, 0.5, 0.3881], ["Si", 0.6667, 0.8333, 0.3881], ["Si", 0.5, 1.0, 0.3881], ["Si", 0.6667, 0.3333, 0.3881], ["Si", 0.8333, 0.6667, 0.3881], ["Si", 0.8333, 0.1667, 0.3881], ["C", 0.1667, 0.6667, 0.374], ["C", 0.3333, 0.0, 0.374], ["C", 0.1667, 0.1667, 0.374], ["C", 0.3333, 0.5, 0.374], ["C", 0.5, 0.8333, 0.374], ["C", 0.5, 0.3333, 0.374], ["C", 0.6667, 0.6667, 0.374], ["C", 0.8333, 0.0, 0.374], ["C", 0.6667, 0.1667, 0.374], ["C", 0.8333, 0.5, 0.374], ["C", 0.0, 0.8333, 0.374], ["C", 0.0, 0.3333, 0.374], ["H", 0.1667, 0.6667, 0.3501], ["H", 0.3333, 0.0, 0.3501], ["H", 0.1667, 0.1667, 0.3501], ["H", 0.3333, 0.5, 0.3501], ["H", 0.5, 0.8333, 0.3501], ["H", 0.5, 0.3333, 0.3501], ["H", 0.6667, 0.6667, 0.3501], ["H", 0.8333, 0.0, 0.3501], ["H", 0.6667, 0.1667, 0.3501], ["H", 0.8333, 0.5, 0.3501], ["H", 0.0, 0.8333, 0.3501], ["H", 0.0, 0.3333, 0.3501], ["Si", 0.998, 0.5007, 0.9995], ["Si", 0.1653, 0.837, 0.0002], ["Si", 0.0006, 0.0052, 0.0016], ["Si", 0.1672, 0.3407, 0.0001], ["Si", 0.3377, 0.67, 0.9993], ["Si", 0.3347, 0.1723, 0.9997], ["Si", 0.4973, 0.5018, 0.9993], ["Si", 0.6686, 0.8344, 0.9988], ["Si", 0.4982, 0.0011, 0.0021], ["Si", 0.6667, 0.3372, 0.0003], ["Si", 0.8337, 0.6681, 0.0003], ["Si", 0.833, 0.17, 0.0], ["C", 0.1678, 0.6683, 0.0125], ["C", 0.3327, 0.0032, 0.0144], ["C", 0.1685, 0.1733, 0.0142], ["C", 0.3334, 0.5038, 0.0145], ["C", 0.502, 0.835, 0.014], ["C", 0.5014, 0.3374, 0.014], ["C", 0.6667, 0.6683, 0.0134], ["C", 0.8313, 0.0026, 0.0137], ["C", 0.6661, 0.1694, 0.014], ["C", 0.834, 0.5021, 0.0142], ["C", 0.9986, 0.835, 0.0149], ["C", 0.9986, 0.3354, 0.0142], ["Si", 0.1669, 0.6666, 0.0557], ["Si", 0.3329, 0.0007, 0.0565], ["Si", 0.1674, 0.1682, 0.0563], ["Si", 0.3333, 0.5007, 0.0564], ["Si", 0.5004, 0.8331, 0.0564], ["Si", 0.5002, 0.3342, 0.0562], ["Si", 0.6667, 0.667, 0.056], ["Si", 0.8325, 0.0002, 0.0562], ["Si", 0.6667, 0.1673, 0.0565], ["Si", 0.8334, 0.5004, 0.0564], ["Si", 0.9996, 0.8334, 0.0566], ["Si", 0.9998, 0.3336, 0.0564], ["C", 0.1667, 0.5, 0.0704], ["C", 0.3333, 0.8333, 0.0704], ["C", 0.1667, 1.0, 0.0704], ["C", 0.3333, 0.3333, 0.0704], ["C", 0.5, 0.6667, 0.0704], ["C", 0.5, 0.1667, 0.0704], ["C", 0.6667, 0.5, 0.0704], ["C", 0.8333, 0.8333, 0.0704], ["C", 0.6667, 1.0, 0.0704], ["C", 0.8333, 0.3333, 0.0704], ["C", 0.0, 0.6667, 0.0704], ["C", 0.0, 0.1667, 0.0704], ["Si", 0.1667, 0.5, 0.1128], ["Si", 0.3333, 0.8333, 0.1128], ["Si", 0.1667, 1.0, 0.1128], ["Si", 0.3333, 0.3333, 0.1128], ["Si", 0.5, 0.6667, 0.1128], ["Si", 0.5, 0.1667, 0.1128], ["Si", 0.6667, 0.5, 0.1128], ["Si", 0.8333, 0.8333, 0.1128], ["Si", 0.6667, 1.0, 0.1128], ["Si", 0.8333, 0.3333, 0.1128], ["Si", 0.0, 0.6667, 0.1128], ["Si", 0.0, 0.1667, 0.1128], ["C", 0.1667, 0.6667, 0.1269], ["C", 0.3333, 0.0, 0.1269], ["C", 0.1667, 0.1667, 0.1269], ["C", 0.3333, 0.5, 0.1269], ["C", 0.5, 0.8333, 0.1269], ["C", 0.5, 0.3333, 0.1269], ["C", 0.6667, 0.6667, 0.1269], ["C", 0.8333, 0.0, 0.1269], ["C", 0.6667, 0.1667, 0.1269], ["C", 0.8333, 0.5, 0.1269], ["C", 0.0, 0.8333, 0.1269], ["C", 0.0, 0.3333, 0.1269], ["Si", 0.1667, 0.6667, 0.1692], ["Si", 0.3333, 0.0, 0.1692], ["Si", 0.1667, 0.1667, 0.1692], ["Si", 0.3333, 0.5, 0.1692], ["Si", 0.5, 0.8333, 0.1692], ["Si", 0.5, 0.3333, 0.1692], ["Si", 0.6667, 0.6667, 0.1692], ["Si", 0.8333, 0.0, 0.1692], ["Si", 0.6667, 0.1667, 0.1692], ["Si", 0.8333, 0.5, 0.1692], ["Si", 0.0, 0.8333, 0.1692], ["Si", 0.0, 0.3333, 0.1692], ["C", 1.0, 0.5, 0.1831], ["C", 0.1667, 0.8333, 0.1831], ["C", 0.0, 0.0, 0.1831], ["C", 0.1667, 0.3333, 0.1831], ["C", 0.3333, 0.6667, 0.1831], ["C", 0.3333, 0.1667, 0.1831], ["C", 0.5, 0.5, 0.1831], ["C", 0.6667, 0.8333, 0.1831], ["C", 0.5, 1.0, 0.1831], ["C", 0.6667, 0.3333, 0.1831], ["C", 0.8333, 0.6667, 0.1831], ["C", 0.8333, 0.1667, 0.1831], ["Si", 1.0, 0.5, 0.2255], ["Si", 0.1667, 0.8333, 0.2255], ["Si", 0.0, 0.0, 0.2255], ["Si", 0.1667, 0.3333, 0.2255], ["Si", 0.3333, 0.6667, 0.2255], ["Si", 0.3333, 0.1667, 0.2255], ["Si", 0.5, 0.5, 0.2255], ["Si", 0.6667, 0.8333, 0.2255], ["Si", 0.5, 1.0, 0.2255], ["Si", 0.6667, 0.3333, 0.2255], ["Si", 0.8333, 0.6667, 0.2255], ["Si", 0.8333, 0.1667, 0.2255], ["C", 0.1667, 0.6667, 0.2397], ["C", 0.3333, 0.0, 0.2397], ["C", 0.1667, 0.1667, 0.2397], ["C", 0.3333, 0.5, 0.2397], ["C", 0.5, 0.8333, 0.2397], ["C", 0.5, 0.3333, 0.2397], ["C", 0.6667, 0.6667, 0.2397], ["C", 0.8333, 0.0, 0.2397], ["C", 0.6667, 0.1667, 0.2397], ["C", 0.8333, 0.5, 0.2397], ["C", 0.0, 0.8333, 0.2397], ["C", 0.0, 0.3333, 0.2397], ["H", 0.1667, 0.6667, 0.2636], ["H", 0.3333, 0.0, 0.2636], ["H", 0.1667, 0.1667, 0.2636], ["H", 0.3333, 0.5, 0.2636], ["H", 0.5, 0.8333, 0.2636], ["H", 0.5, 0.3333, 0.2636], ["H", 0.6667, 0.6667, 0.2636], ["H", 0.8333, 0.0, 0.2636], ["H", 0.6667, 0.1667, 0.2636], ["H", 0.8333, 0.5, 0.2636], ["H", 0.0, 0.8333, 0.2636], ["H", 0.0, 0.3333, 0.2636], ["O", 0.168, 0.2704, 0.8205], ["O", 0.0384, 0.0579, 0.8668], ["O", 0.0255, 0.2356, 0.9113], ["Al", 0.0155, 0.2683, 0.7991], ["Sn", 0.6789, 0.2296, 0.7919], ["Al", 0.3541, 0.5102, 0.938], ["Al", 0.6383, 0.9517, 0.8791], ["O", 0.1594, 0.8456, 0.9643], ["O", 0.5478, 0.45, 0.7508], ["O", 0.0581, 0.1196, 0.7009], ["Sn", 0.7636, 0.9136, 0.7859], ["Al", 0.0236, 0.4956, 0.834], ["O", 0.3958, 0.6565, 0.8044], ["Al", 0.8759, 0.5552, 0.7807], ["O", 0.0089, 0.2596, 0.7588], ["O", 0.5118, 0.9723, 0.6508], ["O", 0.923, 0.0731, 0.809], ["Al", 0.9933, 0.6696, 0.6753], ["Al", 0.1744, 0.6561, 0.8969], ["O", 0.4145, 0.6436, 0.6999], ["O", 0.8742, 0.3063, 0.812], ["O", 0.8302, 0.4006, 0.7568], ["O", 0.8567, 0.92, 0.7486], ["O", 0.3199, 0.3543, 0.9132], ["O", 0.6317, 0.9874, 0.8019], ["Al", 0.2717, 0.0202, 0.7778], ["O", 0.4802, 0.5008, 0.9635], ["O", 0.3963, 0.0117, 0.7513], ["O", 0.7676, 0.9057, 0.8976], ["O", 0.8566, 0.248, 0.7004], ["O", 0.0016, 0.0063, 0.6504], ["O", 0.834, 0.3352, 0.9166], ["Al", 0.9477, 0.8271, 0.7385], ["O", 0.6756, 0.3247, 0.6503], ["Al", 0.9161, 0.0799, 0.8899], ["Al", 0.0115, 0.2345, 0.6775], ["O", 0.3372, 0.1775, 0.9638], ["O", 0.7438, 0.5634, 0.9115], ["O", 0.6492, 0.5744, 0.8578], ["Sn", 0.7072, 0.4704, 0.7242], ["O", 0.1211, 0.8876, 0.7542], ["O", 0.1235, 0.8267, 0.6516], ["Al", 0.2681, 0.5867, 0.7732], ["Al", 0.0004, 0.336, 0.9419], ["O", 0.0073, 0.6245, 0.8087], ["Al", 0.2311, 0.5649, 0.6856], ["O", 0.0022, 0.0072, 0.9658], ["O", 0.849, 0.6466, 0.7515], ["O", 0.1643, 0.369, 0.9636], ["Al", 0.4575, 0.8409, 0.9391], ["Sn", 0.7347, 0.7424, 0.9286], ["Al", 0.088, 0.9366, 0.9448], ["O", 0.2639, 0.1915, 0.7654], ["O", 0.9872, 0.5029, 0.6508], ["O", 0.2605, 0.0244, 0.6999], ["O", 0.1525, 0.3362, 0.6505], ["Sn", 0.2522, 0.843, 0.7248], ["O", 0.5019, 0.9959, 0.9649], ["O", 0.7155, 0.4584, 0.8023], ["O", 0.5508, 0.7844, 0.8576], ["Al", 0.4578, 0.5226, 0.7205], ["Sn", 0.6478, 0.174, 0.937], ["O", 0.6747, 0.3404, 0.9631], ["O", 0.8328, 0.6565, 0.9633], ["Al", 0.8207, 0.5926, 0.8741], ["O", 0.5635, 0.2428, 0.7095], ["O", 0.5113, 0.5023, 0.6497], ["O", 0.1703, 0.6615, 0.8556], ["Al", 0.3033, 0.4611, 0.8222], ["O", 0.9798, 0.8101, 0.6999], ["Al", 0.5166, 0.6159, 0.8731], ["Al", 0.075, 0.086, 0.8277], ["Al", 0.4372, 0.3286, 0.7786], ["Al", 0.6383, 0.559, 0.8174], ["O", 0.3082, 0.8859, 0.8069], ["O", 0.2292, 0.9435, 0.8685], ["O", 0.3605, 0.679, 0.9619], ["O", 0.3366, 0.4881, 0.8615], ["O", 0.3618, 0.3371, 0.7063], ["O", 0.1933, 0.0456, 0.9151], ["Al", 0.8261, 0.3454, 0.6704], ["Al", 0.873, 0.2742, 0.7384], ["O", 0.4769, 0.1941, 0.7937], ["Sn", 0.1797, 0.27, 0.7323], ["O", 0.2066, 0.5195, 0.9142], ["O", 0.3403, 0.1782, 0.6518], ["O", 0.6637, 0.8291, 0.9616], ["O", 0.6392, 0.8019, 0.6537], ["Al", 0.1873, 0.3796, 0.8884], ["O", 0.8596, 0.2008, 0.6501], ["O", 0.0479, 0.381, 0.8634], ["O", 0.9584, 0.767, 0.8605], ["O", 0.8258, 0.6655, 0.6505], ["O", 0.5036, 0.9884, 0.8607], ["O", 0.1394, 0.9835, 0.8109], ["O", 0.7214, 0.7368, 0.8057], ["O", 0.5167, 0.6513, 0.913], ["Al", 0.0941, 0.9792, 0.6802], ["O", 0.1268, 0.3944, 0.7036], ["O", 0.4519, 0.4416, 0.8092], ["O", 0.0083, 0.6239, 0.9091], ["O", 0.4712, 0.9143, 0.7068], ["O", 0.22, 0.6884, 0.7537], ["O", 0.9504, 0.845, 0.9179], ["O", 0.1523, 0.6778, 0.6951], ["Al", 0.397, 0.2051, 0.6891], ["O", 0.6962, 0.1352, 0.7517], ["Al", 0.871, 0.5385, 0.9361], ["Al", 0.8698, 0.3179, 0.8775], ["Al", 0.4857, 0.8214, 0.6737], ["Sn", 0.4543, 0.8456, 0.8248], ["O", 0.328, 0.6733, 0.6515], ["Al", 0.3871, 0.9879, 0.889], ["Sn", 0.1301, 0.8098, 0.8323], ["O", 0.1431, 0.4694, 0.8039], ["O", 0.4761, 0.1588, 0.9111], ["O", 0.3198, 0.476, 0.7523], ["O", 0.8546, 0.4564, 0.8591], ["O", 0.8536, 0.4996, 0.6946], ["O", 0.8368, 0.1876, 0.9627], ["O", 0.6403, 0.6003, 0.704], ["Al", 0.3448, 0.2103, 0.9254], ["Al", 0.5444, 0.0797, 0.7267], ["O", 0.5928, 0.985, 0.9161], ["Al", 0.0671, 0.9227, 0.8857], ["Al", 0.6609, 0.6476, 0.6658], ["O", 0.3261, 0.8211, 0.9108], ["O", 0.7943, 0.1287, 0.8727], ["O", 0.9804, 0.4849, 0.9623]]}, "structure_after_r2scan": {"lattice_angstrom": [[9.228, 5.328, 0.0], [-9.228, 5.328, 0.0], [0.0, 0.0, 44.656]], "sites_fractional": [["Si", 0.9987, 0.4998, 0.6127], ["Si", 0.1611, 0.8337, 0.6148], ["Si", 0.0008, 0.0004, 0.6138], ["Si", 0.165, 0.333, 0.6139], ["Si", 0.3308, 0.6649, 0.6136], ["Si", 0.3349, 0.1678, 0.6152], ["Si", 0.499, 0.4962, 0.6134], ["Si", 0.6626, 0.8295, 0.6144], ["Si", 0.5013, 0.9946, 0.615], ["Si", 0.6661, 0.3295, 0.614], ["Si", 0.8334, 0.6658, 0.6125], ["Si", 0.8368, 0.1703, 0.6133], ["C", 0.1654, 0.6679, 0.6005], ["C", 0.3331, 0.9985, 0.6017], ["C", 0.1676, 0.167, 0.6], ["C", 0.3325, 0.499, 0.6002], ["C", 0.4984, 0.8289, 0.5995], ["C", 0.5003, 0.3311, 0.5999], ["C", 0.6664, 0.6664, 0.5997], ["C", 0.8311, 0.9986, 0.6013], ["C", 0.6662, 0.1634, 0.5999], ["C", 0.832, 0.4988, 0.5993], ["C", 0.9979, 0.8333, 0.599], ["C", 0.0009, 0.3352, 0.5986], ["Si", 0.1664, 0.6671, 0.5576], ["Si", 0.3332, 0.9997, 0.5584], ["Si", 0.1672, 0.1668, 0.5578], ["Si", 0.333, 0.4996, 0.5576], ["Si", 0.4999, 0.8324, 0.5574], ["Si", 0.4999, 0.3325, 0.5576], ["Si", 0.6667, 0.667, 0.5573], ["Si", 0.8324, 0.9994, 0.5579], ["Si", 0.6663, 0.1659, 0.5577], ["Si", 0.8328, 0.4995, 0.5572], ["Si", 0.9998, 0.8335, 0.5572], ["Si", 0.0002, 0.3339, 0.557], ["C", 0.1667, 0.5, 0.5433], ["C", 0.3333, 0.8333, 0.5433], ["C", 0.1667, 1.0, 0.5433], ["C", 0.3333, 0.3333, 0.5433], ["C", 0.5, 0.6667, 0.5433], ["C", 0.5, 0.1667, 0.5433], ["C", 0.6667, 0.5, 0.5433], ["C", 0.8333, 0.8333, 0.5433], ["C", 0.6667, 1.0, 0.5433], ["C", 0.8333, 0.3333, 0.5433], ["C", 0.0, 0.6667, 0.5433], ["C", 0.0, 0.1667, 0.5433], ["Si", 0.1667, 0.5, 0.5009], ["Si", 0.3333, 0.8333, 0.5009], ["Si", 0.1667, 1.0, 0.5009], ["Si", 0.3333, 0.3333, 0.5009], ["Si", 0.5, 0.6667, 0.5009], ["Si", 0.5, 0.1667, 0.5009], ["Si", 0.6667, 0.5, 0.5009], ["Si", 0.8333, 0.8333, 0.5009], ["Si", 0.6667, 1.0, 0.5009], ["Si", 0.8333, 0.3333, 0.5009], ["Si", 0.0, 0.6667, 0.5009], ["Si", 0.0, 0.1667, 0.5009], ["C", 0.1667, 0.6667, 0.4868], ["C", 0.3333, 0.0, 0.4868], ["C", 0.1667, 0.1667, 0.4868], ["C", 0.3333, 0.5, 0.4868], ["C", 0.5, 0.8333, 0.4868], ["C", 0.5, 0.3333, 0.4868], ["C", 0.6667, 0.6667, 0.4868], ["C", 0.8333, 0.0, 0.4868], ["C", 0.6667, 0.1667, 0.4868], ["C", 0.8333, 0.5, 0.4868], ["C", 0.0, 0.8333, 0.4868], ["C", 0.0, 0.3333, 0.4868], ["Si", 0.1667, 0.6667, 0.4445], ["Si", 0.3333, 0.0, 0.4445], ["Si", 0.1667, 0.1667, 0.4445], ["Si", 0.3333, 0.5, 0.4445], ["Si", 0.5, 0.8333, 0.4445], ["Si", 0.5, 0.3333, 0.4445], ["Si", 0.6667, 0.6667, 0.4445], ["Si", 0.8333, 0.0, 0.4445], ["Si", 0.6667, 0.1667, 0.4445], ["Si", 0.8333, 0.5, 0.4445], ["Si", 0.0, 0.8333, 0.4445], ["Si", 0.0, 0.3333, 0.4445], ["C", 1.0, 0.5, 0.4306], ["C", 0.1667, 0.8333, 0.4306], ["C", 0.0, 0.0, 0.4306], ["C", 0.1667, 0.3333, 0.4306], ["C", 0.3333, 0.6667, 0.4306], ["C", 0.3333, 0.1667, 0.4306], ["C", 0.5, 0.5, 0.4306], ["C", 0.6667, 0.8333, 0.4306], ["C", 0.5, 1.0, 0.4306], ["C", 0.6667, 0.3333, 0.4306], ["C", 0.8333, 0.6667, 0.4306], ["C", 0.8333, 0.1667, 0.4306], ["Si", 1.0, 0.5, 0.3881], ["Si", 0.1667, 0.8333, 0.3881], ["Si", 0.0, 0.0, 0.3881], ["Si", 0.1667, 0.3333, 0.3881], ["Si", 0.3333, 0.6667, 0.3881], ["Si", 0.3333, 0.1667, 0.3881], ["Si", 0.5, 0.5, 0.3881], ["Si", 0.6667, 0.8333, 0.3881], ["Si", 0.5, 1.0, 0.3881], ["Si", 0.6667, 0.3333, 0.3881], ["Si", 0.8333, 0.6667, 0.3881], ["Si", 0.8333, 0.1667, 0.3881], ["C", 0.1667, 0.6667, 0.374], ["C", 0.3333, 0.0, 0.374], ["C", 0.1667, 0.1667, 0.374], ["C", 0.3333, 0.5, 0.374], ["C", 0.5, 0.8333, 0.374], ["C", 0.5, 0.3333, 0.374], ["C", 0.6667, 0.6667, 0.374], ["C", 0.8333, 0.0, 0.374], ["C", 0.6667, 0.1667, 0.374], ["C", 0.8333, 0.5, 0.374], ["C", 0.0, 0.8333, 0.374], ["C", 0.0, 0.3333, 0.374], ["H", 0.1667, 0.6667, 0.3501], ["H", 0.3333, 0.0, 0.3501], ["H", 0.1667, 0.1667, 0.3501], ["H", 0.3333, 0.5, 0.3501], ["H", 0.5, 0.8333, 0.3501], ["H", 0.5, 0.3333, 0.3501], ["H", 0.6667, 0.6667, 0.3501], ["H", 0.8333, 0.0, 0.3501], ["H", 0.6667, 0.1667, 0.3501], ["H", 0.8333, 0.5, 0.3501], ["H", 0.0, 0.8333, 0.3501], ["H", 0.0, 0.3333, 0.3501], ["Si", 0.9986, 0.4983, 0.9993], ["Si", 0.1655, 0.8348, 1.0], ["Si", 0.0004, 0.0024, 0.0011], ["Si", 0.1676, 0.3379, 0.9999], ["Si", 0.3374, 0.6673, 0.9992], ["Si", 0.3349, 0.1696, 0.9996], ["Si", 0.4977, 0.4993, 0.9992], ["Si", 0.6685, 0.8318, 0.9987], ["Si", 0.498, 0.9988, 0.0019], ["Si", 0.6673, 0.3356, 0.9999], ["Si", 0.834, 0.666, 0.0003], ["Si", 0.833, 0.1669, 0.0001], ["C", 0.1678, 0.6663, 0.0122], ["C", 0.3328, 0.001, 0.0142], ["C", 0.1683, 0.1707, 0.0138], ["C", 0.3337, 0.5016, 0.0142], ["C", 0.5019, 0.8332, 0.0137], ["C", 0.5017, 0.3351, 0.0137], ["C", 0.6669, 0.666, 0.0133], ["C", 0.8317, 0.0002, 0.0135], ["C", 0.6661, 0.1674, 0.0136], ["C", 0.8345, 0.5002, 0.0139], ["C", 0.9989, 0.8333, 0.0146], ["C", 0.999, 0.3332, 0.014], ["Si", 0.1668, 0.6662, 0.0557], ["Si", 0.3329, 0.0003, 0.0564], ["Si", 0.1673, 0.1678, 0.0562], ["Si", 0.3333, 0.5003, 0.0563], ["Si", 0.5004, 0.8327, 0.0563], ["Si", 0.5003, 0.3338, 0.0561], ["Si", 0.6667, 0.6666, 0.056], ["Si", 0.8326, 0.9998, 0.0562], ["Si", 0.6666, 0.167, 0.0564], ["Si", 0.8335, 0.5, 0.0564], ["Si", 0.9996, 0.8331, 0.0565], ["Si", 0.9999, 0.3332, 0.0563], ["C", 0.1667, 0.5, 0.0704], ["C", 0.3333, 0.8333, 0.0704], ["C", 0.1667, 1.0, 0.0704], ["C", 0.3333, 0.3333, 0.0704], ["C", 0.5, 0.6667, 0.0704], ["C", 0.5, 0.1667, 0.0704], ["C", 0.6667, 0.5, 0.0704], ["C", 0.8333, 0.8333, 0.0704], ["C", 0.6667, 1.0, 0.0704], ["C", 0.8333, 0.3333, 0.0704], ["C", 0.0, 0.6667, 0.0704], ["C", 0.0, 0.1667, 0.0704], ["Si", 0.1667, 0.5, 0.1128], ["Si", 0.3333, 0.8333, 0.1128], ["Si", 0.1667, 1.0, 0.1128], ["Si", 0.3333, 0.3333, 0.1128], ["Si", 0.5, 0.6667, 0.1128], ["Si", 0.5, 0.1667, 0.1128], ["Si", 0.6667, 0.5, 0.1128], ["Si", 0.8333, 0.8333, 0.1128], ["Si", 0.6667, 1.0, 0.1128], ["Si", 0.8333, 0.3333, 0.1128], ["Si", 0.0, 0.6667, 0.1128], ["Si", 0.0, 0.1667, 0.1128], ["C", 0.1667, 0.6667, 0.1269], ["C", 0.3333, 0.0, 0.1269], ["C", 0.1667, 0.1667, 0.1269], ["C", 0.3333, 0.5, 0.1269], ["C", 0.5, 0.8333, 0.1269], ["C", 0.5, 0.3333, 0.1269], ["C", 0.6667, 0.6667, 0.1269], ["C", 0.8333, 0.0, 0.1269], ["C", 0.6667, 0.1667, 0.1269], ["C", 0.8333, 0.5, 0.1269], ["C", 0.0, 0.8333, 0.1269], ["C", 0.0, 0.3333, 0.1269], ["Si", 0.1667, 0.6667, 0.1692], ["Si", 0.3333, 0.0, 0.1692], ["Si", 0.1667, 0.1667, 0.1692], ["Si", 0.3333, 0.5, 0.1692], ["Si", 0.5, 0.8333, 0.1692], ["Si", 0.5, 0.3333, 0.1692], ["Si", 0.6667, 0.6667, 0.1692], ["Si", 0.8333, 0.0, 0.1692], ["Si", 0.6667, 0.1667, 0.1692], ["Si", 0.8333, 0.5, 0.1692], ["Si", 0.0, 0.8333, 0.1692], ["Si", 0.0, 0.3333, 0.1692], ["C", 1.0, 0.5, 0.1831], ["C", 0.1667, 0.8333, 0.1831], ["C", 0.0, 0.0, 0.1831], ["C", 0.1667, 0.3333, 0.1831], ["C", 0.3333, 0.6667, 0.1831], ["C", 0.3333, 0.1667, 0.1831], ["C", 0.5, 0.5, 0.1831], ["C", 0.6667, 0.8333, 0.1831], ["C", 0.5, 1.0, 0.1831], ["C", 0.6667, 0.3333, 0.1831], ["C", 0.8333, 0.6667, 0.1831], ["C", 0.8333, 0.1667, 0.1831], ["Si", 1.0, 0.5, 0.2255], ["Si", 0.1667, 0.8333, 0.2255], ["Si", 0.0, 0.0, 0.2255], ["Si", 0.1667, 0.3333, 0.2255], ["Si", 0.3333, 0.6667, 0.2255], ["Si", 0.3333, 0.1667, 0.2255], ["Si", 0.5, 0.5, 0.2255], ["Si", 0.6667, 0.8333, 0.2255], ["Si", 0.5, 1.0, 0.2255], ["Si", 0.6667, 0.3333, 0.2255], ["Si", 0.8333, 0.6667, 0.2255], ["Si", 0.8333, 0.1667, 0.2255], ["C", 0.1667, 0.6667, 0.2397], ["C", 0.3333, 0.0, 0.2397], ["C", 0.1667, 0.1667, 0.2397], ["C", 0.3333, 0.5, 0.2397], ["C", 0.5, 0.8333, 0.2397], ["C", 0.5, 0.3333, 0.2397], ["C", 0.6667, 0.6667, 0.2397], ["C", 0.8333, 0.0, 0.2397], ["C", 0.6667, 0.1667, 0.2397], ["C", 0.8333, 0.5, 0.2397], ["C", 0.0, 0.8333, 0.2397], ["C", 0.0, 0.3333, 0.2397], ["H", 0.1667, 0.6667, 0.2636], ["H", 0.3333, 0.0, 0.2636], ["H", 0.1667, 0.1667, 0.2636], ["H", 0.3333, 0.5, 0.2636], ["H", 0.5, 0.8333, 0.2636], ["H", 0.5, 0.3333, 0.2636], ["H", 0.6667, 0.6667, 0.2636], ["H", 0.8333, 0.0, 0.2636], ["H", 0.6667, 0.1667, 0.2636], ["H", 0.8333, 0.5, 0.2636], ["H", 0.0, 0.8333, 0.2636], ["H", 0.0, 0.3333, 0.2636], ["O", 0.1778, 0.2649, 0.8196], ["O", 0.0408, 0.0496, 0.8662], ["O", 0.0273, 0.2318, 0.9109], ["Al", 0.0239, 0.2625, 0.7987], ["Sn", 0.6923, 0.2387, 0.7909], ["Al", 0.3559, 0.5052, 0.9381], ["Al", 0.643, 0.9444, 0.8794], ["O", 0.1591, 0.8413, 0.9639], ["O", 0.5557, 0.4469, 0.7504], ["O", 0.0672, 0.1171, 0.7002], ["Sn", 0.7721, 0.9037, 0.786], ["Al", 0.03, 0.489, 0.8337], ["O", 0.4031, 0.6493, 0.804], ["Al", 0.8875, 0.5576, 0.7799], ["O", 0.0168, 0.2557, 0.7583], ["O", 0.5113, 0.9706, 0.6504], ["O", 0.9345, 0.0672, 0.8076], ["Al", 0.9972, 0.6656, 0.6745], ["Al", 0.1755, 0.6493, 0.897], ["O", 0.4195, 0.6388, 0.6994], ["O", 0.8818, 0.2994, 0.8112], ["O", 0.8414, 0.4004, 0.7564], ["O", 0.8577, 0.9118, 0.7477], ["O", 0.3219, 0.3482, 0.913], ["O", 0.6381, 0.9711, 0.8008], ["Al", 0.2775, 0.0166, 0.7769], ["O", 0.4822, 0.497, 0.9632], ["O", 0.4022, 0.0063, 0.751], ["O", 0.7716, 0.9003, 0.8984], ["O", 0.8629, 0.2459, 0.7001], ["O", 0.0059, 0.0065, 0.6501], ["O", 0.8338, 0.326, 0.9162], ["Al", 0.955, 0.8253, 0.7373], ["O", 0.6777, 0.3223, 0.6502], ["Al", 0.9211, 0.0729, 0.89], ["Al", 0.0164, 0.2304, 0.6768], ["O", 0.3382, 0.1721, 0.9636], ["O", 0.7446, 0.5553, 0.9117], ["O", 0.6597, 0.5697, 0.8582], ["Sn", 0.7136, 0.4685, 0.7237], ["O", 0.1278, 0.8847, 0.7533], ["O", 0.1266, 0.8267, 0.6511], ["Al", 0.2748, 0.5817, 0.773], ["Al", 0.9995, 0.3272, 0.9422], ["O", 0.0169, 0.6201, 0.8083], ["Al", 0.237, 0.5603, 0.6847], ["O", 0.0004, 0.0012, 0.9651], ["O", 0.8583, 0.6447, 0.7503], ["O", 0.1649, 0.3644, 0.9632], ["Al", 0.4588, 0.8372, 0.9395], ["Sn", 0.7372, 0.7355, 0.9293], ["Al", 0.0884, 0.9324, 0.9444], ["O", 0.2736, 0.1878, 0.7645], ["O", 0.9892, 0.5023, 0.6502], ["O", 0.2688, 0.019, 0.699], ["O", 0.1553, 0.3387, 0.6501], ["Sn", 0.2596, 0.8393, 0.7241], ["O", 0.5021, 0.9929, 0.9645], ["O", 0.7274, 0.4541, 0.8018], ["O", 0.5599, 0.7777, 0.8575], ["Al", 0.4638, 0.5194, 0.72], ["Sn", 0.6495, 0.1686, 0.9374], ["O", 0.6793, 0.3396, 0.9623], ["O", 0.8329, 0.653, 0.9631], ["Al", 0.8364, 0.5875, 0.8758], ["O", 0.57, 0.2394, 0.7094], ["O", 0.5146, 0.5027, 0.6494], ["O", 0.1753, 0.6545, 0.8558], ["Al", 0.3125, 0.4559, 0.8219], ["O", 0.9874, 0.8077, 0.699], ["Al", 0.525, 0.6085, 0.8733], ["Al", 0.0841, 0.0811, 0.8273], ["Al", 0.4448, 0.326, 0.7782], ["Al", 0.6495, 0.5523, 0.8181], ["O", 0.3176, 0.8792, 0.8068], ["O", 0.2369, 0.9405, 0.8684], ["O", 0.3611, 0.6744, 0.9616], ["O", 0.3445, 0.4822, 0.8613], ["O", 0.3697, 0.3339, 0.7058], ["O", 0.1948, 0.0415, 0.9148], ["Al", 0.8295, 0.3418, 0.6698], ["Al", 0.8818, 0.272, 0.738], ["O", 0.4886, 0.1935, 0.7928], ["Sn", 0.1871, 0.2663, 0.7315], ["O", 0.2126, 0.5163, 0.9134], ["O", 0.3377, 0.1726, 0.6516], ["O", 0.6633, 0.8249, 0.9613], ["O", 0.6423, 0.8017, 0.6533], ["Al", 0.1934, 0.3756, 0.8881], ["O", 0.8628, 0.1992, 0.6498], ["O", 0.0536, 0.3731, 0.8628], ["O", 0.9671, 0.7612, 0.86], ["O", 0.8284, 0.6643, 0.6502], ["O", 0.5088, 0.9802, 0.8605], ["O", 0.1501, 0.9795, 0.8104], ["O", 0.7386, 0.7269, 0.8045], ["O", 0.5222, 0.6441, 0.9128], ["Al", 0.1038, 0.9736, 0.6781], ["O", 0.1333, 0.3908, 0.7034], ["O", 0.4628, 0.4379, 0.8092], ["O", 0.0026, 0.6096, 0.9076], ["O", 0.48, 0.9119, 0.7065], ["O", 0.2297, 0.6856, 0.7532], ["O", 0.9537, 0.8367, 0.9171], ["O", 0.1584, 0.6749, 0.6943], ["Al", 0.4036, 0.201, 0.6883], ["O", 0.7036, 0.1356, 0.7518], ["Al", 0.868, 0.5282, 0.9367], ["Al", 0.8756, 0.3097, 0.8773], ["Al", 0.49, 0.8206, 0.6727], ["Sn", 0.4633, 0.8384, 0.8245], ["O", 0.3321, 0.6719, 0.651], ["Al", 0.394, 0.9825, 0.8891], ["Sn", 0.1403, 0.8052, 0.8322], ["O", 0.1504, 0.4635, 0.8036], ["O", 0.4791, 0.1538, 0.9109], ["O", 0.3271, 0.4713, 0.752], ["O", 0.8607, 0.4477, 0.8585], ["O", 0.8584, 0.4962, 0.6943], ["O", 0.8361, 0.1812, 0.9625], ["O", 0.6459, 0.5976, 0.7035], ["Al", 0.3472, 0.2046, 0.9253], ["Al", 0.5517, 0.0765, 0.7267], ["O", 0.5923, 0.9794, 0.9156], ["Al", 0.073, 0.9171, 0.8853], ["Al", 0.6642, 0.6475, 0.6654], ["O", 0.3267, 0.8147, 0.9108], ["O", 0.7996, 0.1205, 0.872], ["O", 0.9814, 0.4797, 0.9618]]}, "definitions": "The barrier for holes is the channel's valence edge less the insulator's, and that for electrons is the insulator's conduction edge less the channel's. By our own rule, the glass's valence edge passes over one filled level for every 20 anions, which in oxides usually puts it 0.2 to 0.7 eV under the highest, and with nitrogen can put it further. Its conduction edge passes over up to as many empty levels that are spread over fewer than ten atoms.", "run_times": ["r²SCAN and HSE06 on the channel's crystal (8 atoms): 8 s on 16 vCPUs (Intel Xeon).", "melt, quench and vibrations of the glass with PET-MAD, 6 runs (117 atoms): 1,785 to 2,084 s each on 4 vCPUs (AMD EPYC, Intel Xeon).", "r²SCAN relaxation of the glass in the DFT code, 6 runs (117 atoms): 78 to 272 s each on 16 vCPUs (AMD EPYC).", "levels of the glass in the DFT code, once with HSE06 and twice with dielectric-dependent PBE0, 6 runs (117 atoms): 164 to 583 s each on 16 vCPUs (AMD EPYC, Intel Xeon).", "melt and quench of the insulator on the channel with PET-MAD, 10 runs (297 atoms): 1,209 to 7,583 s each on 16 vCPUs (AMD EPYC).", "r²SCAN relaxation of the stack in the DFT code, 10 runs (393 atoms): 218 to 491 s each on 16 vCPUs (AMD EPYC, Intel Xeon)."]}